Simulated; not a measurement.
{"formula": "CdSbS2Br", "space_group": "C2/m", "property": "surface energy and band edges", "of": {"face": "(1 0 1)", "termination": "S, with S at 0.31 Å and Br at 1.05 Å beneath it as cut"}, "method": {"name": "r²SCAN on a slab, with HSE06 for the band edges that are marked so", "program": "dft", "known_error": "In our tests on ten faces, ionisation energies were on average 0.4 eV off in HSE06 and 0.8 in r²SCAN, and up to 1.1 and 1.7 too low (MgO), and seven faces' affinities 0.3 and 0.4 eV off on average, and up to 0.9 and 1.2; the surface energy is untested."}, "notes": ["The band edges are the crystal's own, and leave out the face's states in the gap.", "Layers, chains or molecules can stay where the learned potential left them, with forces under the limit, so the outer atoms' moves are unsure.", "The cut breaks 3.1 Cd–S (2.76 Å) bonds per nm², besides 6.1 Sb–S (3.00 Å) contacts, for the two new faces together.", "The slab is bare and stoichiometric. A learned potential (PET-OMat) chose its cut and starting positions, from which r²SCAN relaxed it, with its middle held. A reconstruction may have been missed.", "The values leave out spin–orbit coupling.", "The remaining notes are on the crystal's structure and ground state.", "The gap in r²SCAN is typically 20 to 30% too narrow, by our tests."], "structure": {"cell": {"a": 13.068, "b": 3.941, "c": 9.822, "beta": 91.62}, "sites": [["Cd", "2a", 0, 0, 0], ["Cd", "2c", 0, 0, 0.5], ["Sb", "4i", 0.2886, 0, 0.1847], ["S", "4i", 0.0839, 0, 0.7609], ["S", "4i", 0.3548, 0, 0.9505], ["Br", "4i", 0.3662, 0, 0.5741]], "relaxed_in": "r²SCAN", "starting_structure": "a measured one from the Crystallography Open Database", "slab": {"atoms": 50, "thickness_A": 19.4, "surface_cell": {"a": 3.94, "b": 16.57, "gamma": 90.0}}}, "values": {"surface_energy_J_per_m2": 0.19, "ionisation_energy_eV": 6.38, "electron_affinity_eV": 4.51, "ionisation_energy_hse06_eV": 6.69, "electron_affinity_hse06_eV": 4.38, "gap_at_face_eV": 1.24, "filled_surface_states_above_valence_top_eV": 0.12, "empty_surface_states_below_conduction_bottom_eV": 0.51, "tensile_surface_stress_averaged_over_directions_N_per_m": 0.4, "outer_atoms_move_out_from_slab_middle_A": {"S": -0.01}}, "ground_state": {"method": "r²SCAN", "program": "dft", "energy_above_hull_meV_per_atom": 0, "magnetic_order": "none"}, "run_times": {"this_property": ["The learned potential PET-OMat, first guess at the structure, which DFT may not use (10 atoms): 11 s on 4 vCPUs (AMD EPYC).", "The learned potential PET-OMat, screening and relaxations of candidate slabs, 3 runs (at most 128 atoms): from 39 s (1 face) to 5.8 min (16 faces) on 16 vCPUs (AMD EPYC), summing to 7.2 min.", "r²SCAN single point, 5 runs (cell with vacuum): from 9 s (30 atoms, 18 k-points) to 33 s (50 atoms, 12 k-points) on 16 vCPUs (AMD EPYC), summing to 96 s.", "r²SCAN single point, 8 runs: from 10 s (10 atoms, 54 k-points) to 27 s (20 atoms, 18 k-points, cell with vacuum) on 4 vCPUs (AMD EPYC), summing to 2.4 min.", "r²SCAN relaxation in a fixed cell, 6 runs (cell with vacuum): from 20 s (30 atoms, 5 k-points, 6 steps) to 33 s (30 atoms, 15 k-points, 4 steps) on 16 vCPUs (AMD EPYC), summing to 2.5 min.", "r²SCAN single point with band energies, 3 runs (cell with vacuum): from 29 s (30 atoms, 18 k-points, bands at 21 k-points) to 64 s (50 atoms, 12 k-points, bands at 21 k-points) on 16 vCPUs (AMD EPYC), summing to 2.4 min.", "r²SCAN single point with band energies, 2 runs (10 atoms, bands at 1 k-point): 7 s (36 k-points) and 9 s (48 k-points) on 4 vCPUs (AMD EPYC).", "HSE06 single point with band energies (10 atoms, 48 k-points, bands at 3 k-points): 43 s on 16 vCPUs (AMD EPYC).", "HSE06 single point, 3 runs (cell with vacuum): from 37 s (20 atoms, 8 k-points) to 45 s (30 atoms, 4 k-points) on 16 vCPUs (AMD EPYC), summing to 2.1 min.", "Together these used 4.6 vCPU-hours.", "These runs were for 3 cuts of its faces together."]}}